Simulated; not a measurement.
{"subject": "A step of wet etching: the Si–H bond of Si(SiH₃)F₂–H, attacked in water by H₂O₂ with HCl, as an oxidant, with 3 further water molecules", "context": "The cluster is a free molecule that stands for one site of silicon, with no lattice to hold it. The etchant is met in the SC-2 clean. Clusters and etchants are crossed systematically, so this needn't be a workable etch, and one step's rate isn't a film's etch rate.", "cluster_smiles": "F[Si:1](F)([SiH3])[H:2]", "etchant_smiles": "[OH:3][OH:4].Cl", "numbered_atoms": "1 is the centre, 2 leaves it, and 3 or an atom like it attacks, and parts from 4. Protons on N, O, S and halogens are free to move, so the names are of the starting forms.", "total_charge": 0, "method": {"search": "A learned potential (OrbMol-v2), with a correction for the solvent that we fitted to DFT, searched at random for the complexes, intermediates and saddles, with protons passing directly or by way of the other molecules. It kept only paths on which the named etchant breaks the named bond, though a water may bind the centre too, and which leave the cluster's other bonds whole. So an attack by another of the molecules, on another bond or on a capping group may be faster. Most of that search ran on a quicker network that we taught to copy the potential, which then refined the lowest. All structures are closed shells, so no path by way of radicals, or of the solid's own electrons and holes, was searched.", "structures_and_vibrations": "B3LYP-D4 in PySCF, in a C-PCM continuum of water with SMD's radii (but at least 2 Å for metals), then converged the lowest candidates, followed each saddle downhill to both its ends by relaxations in short steps, and gave the vibrations, by differences of its forces. Its basis is def2-SVP on H to F, and def2-TZVP on heavier atoms without the main groups' f functions, with diffuse functions on N, chalcogens and halogens. Every structure, vibration and energy here is from DFT or beyond. ", "energies": "Final energies are single points by PySCF, in the def2-TZVPD basis with density fitting, in SMD's continuum of water at 25 °C, with SMD18's radii for Br and I and at least 2 Å for each metal. Elements past Kr have def2's scalar-relativistic core potentials, and there is no other relativity, no spin–orbit coupling and no counterpoise correction. The second continuum is C-PCM, with 1.2 times the van der Waals radii (1.32 Å for H, and at least 2.4 Å for metals) and no surface tensions. The values in a vacuum are on the same structures. There most ions with two or more negative charges don't bind their last electrons, which only the basis holds in. CCSD(T) is a composite estimate of its basis limit in a vacuum, with ωB97M-V's solvation energy added: Hartree–Fock in quadruple zeta, MP2's correlation extrapolated from triple and quadruple zeta (both by PySCF), and Psi4's DLPNO-CCSD(T) less its local MP2 in triple zeta, with its normal cut-offs, but for a tight one on pairs and looser ones on triples. The bases are jun-cc-pV(n+d)Z for H, B to F and Al to Cl, cc-pwCVnZ for the d block, and aug-cc-pwCVnZ less its highest diffuse shell for the heavier p block, with core potentials from Cu on. The d block's outer cores and the heavier p block's d shells are correlated, and other cores are frozen. On 14 small reactions of ours, the local approximation was 0.014 eV (0.6% of their mean size) from canonical CCSD(T) on average, and at most 0.04 eV (3%), and bound every complex a little too weakly.", "charges_and_bond_orders": "Charges, Wiberg's bond orders (both in intrinsic atomic orbitals) and frontier levels are ωB97M-V's in SMD. Atoms are numbered by their lines in that point's own structure, and angles are in degrees.", "free_energies": "A free energy adds to each method's energy the zero-point and thermal terms of a rigid rotor and harmonic oscillator, with Grimme's free-rotor entropy for soft modes, at 1 mol/L. Each state is the lowest arrangement that was found for it, with no symmetry number or entropy of conformers, so values are for one bond. Changes of conformer and of hydrogen bonds, the moves of protons away from an intermediate's centre or within the reactants' and products' complexes, and a metal's uptake of water are all taken to be fast.", "barriers_and_rates": "The barrier is the largest rise in free energy along the path, from the separate reactants, their complex, or any intermediate that is reached before that rise's top. B3LYP-D4, with estimated thermal terms, judges which minima off the path are so reached. But where such a minimum seemed deep enough to raise the barrier, and its way in lay within about 30 kJ/mol of that top, ωB97M-V at 25 °C settles it for all methods. Every method's barrier is along the path that is lowest by ωB97M-V, which needn't be its own lowest. Rates are Eyring's, with no tunnelling or recrossing. The continuum is that of pure water at 25 °C at every temperature, which is a rough stand-in for a hot or concentrated bath, and its own entropy is counted in the energy. Bringing molecules together costs a gas's entropy here, so a barrier from the separate reactants probably grows too fast with temperature, by roughly 15 kJ/mol in 100 K, and these rates give no reliable activation energy."}, "known_errors": "These calculations missed their check against measurements, in every method. On 31 measured rates of molecules in water, ωB97M-V's barriers are 13 kJ/mol (17%) off on average, which is over a hundredfold in rate. It orders 49 of 53 clearly different pairs of molecules' rates rightly, but its differences are about as far off as the measured ones are large. Against 19 etch rates of Si, Ge and their compounds, each taken as one site's barrier, it's 27 kJ/mol (30%) off, and orders only 16 of 21 clear pairs rightly, so it doesn't predict selectivities. Its 22 activation energies are 30 kJ/mol (51%) too low on average. No molecule tested an oxidation, fluoride's attack on Si, or any bond of Si or Ge but Si–O, and nothing tested HfO₂, ZrO₂, a low-k film or any III–V compound but AlN. For Si–Si and Si–H bonds, ωB97M-V's barriers are 4 kJ/mol (5%) off on average against five etch rates of silicon, in baths with no oxidant. In our oxidations by peroxides, ωB97M-V is on average 14 kJ/mol (about 12% of the barrier) above CCSD(T) at 100 highest saddles whose O–O is over 1.7 Å, by up to 49, but on average level with it at 292 shorter ones. So a barrier with a long O–O is probably too high, and its choice between two mechanisms with unlike O–O lengths is unreliable. The products' complex is the lowest oxidised form that was found, which may lie further steps beyond the last saddle. In our own tests, three new searches in place of the one, with an earlier and less thorough way of following them up, moved 102 barriers by 4 kJ/mol (6%) on average, 13 of them by over 10, and by at most 26. Converging and vibrating the structures again in a triple-zeta basis on every atom moved 21 smaller cases' barriers by 1.2 kJ/mol (1.4%) on average, and by at most 4. The forces leave out the grid's response. Adding it, on a finer grid, moved 34 structures' free energies by 0.3 kJ/mol on average (0.4% of a typical barrier), and by at most 3.", "separate_reactants": {"about": "The zero of every level is the cluster alone at 1 mol/L, and the etchant together with its waters at 1 mol/L, each in the continuum. That leaves out the coming together of Cl⁻, H₃O⁺ and H₂O₂ from a dilute bath, whose free energy is +42 kJ/mol by ωB97M-V at 1 mol/L, from three waters round each.", "cluster": {"centre": "Si2", "centre's_charge": 1.35, "centre's_neighbours": [{"atoms": "Si2–H5", "group": "H, which leaves", "length_ang": 1.476, "bond_order": 0.89, "charge": -0.18}, {"atoms": "Si2–F1", "group": "F", "length_ang": 1.621, "bond_order": 0.63, "charge": -0.59, "hydrogen_bonds_accepted": 0, "angle_from_the_leaving_atom": 107}, {"atoms": "Si2–F3", "group": "F", "length_ang": 1.621, "bond_order": 0.63, "charge": -0.59, "hydrogen_bonds_accepted": 0, "angle_from_the_leaving_atom": 107}, {"atoms": "Si2–Si4", "group": "SiH₃", "length_ang": 2.346, "bond_order": 0.95, "charge": 0.35, "angle_from_the_leaving_atom": 119}], "highest_filled_eV": -10.514, "lowest_empty_eV": 1.002}, "etchant_with_its_waters": {"molecules": "H₂O₂ + Cl⁻ + H₃O⁺ + 2 H₂O", "highest_filled_eV": -9.955}}, "mechanism": "oxidation in several steps", "lowest_path_found": [{"point": "the reactants' complex", "molecules": "Si₂H₄F₂ + H₂O₂ + Cl⁻ + H₃O⁺ + 2 H₂O", "free_energy_at_25_C_kJ_per_mol": {"ωB97M-V": 18.6, "PBE0-D3(BJ)": 22.8, "r²SCAN-D4": 23.0, "LC-ωPBE-D3(BJ)": 19.4, "CCSD(T)": 25.4, "ωB97M-V in C-PCM": 25.0}, "energy_without_thermal_terms_by_ωB97M-V_kJ_per_mol": -34.0, "centre": "Si2", "centre's_charge": 1.3, "centre's_neighbours": [{"atoms": "Si2–H5", "group": "H, which leaves", "length_ang": 1.467, "bond_order": 0.88, "charge": -0.18}, {"atoms": "Si2–F1", "group": "F", "length_ang": 1.63, "bond_order": 0.61, "charge": -0.59, "hydrogen_bonds_accepted": 0, "angle_from_the_leaving_atom": 107}, {"atoms": "Si2–F3", "group": "F", "length_ang": 1.637, "bond_order": 0.59, "charge": -0.6, "hydrogen_bonds_accepted": 0, "angle_from_the_leaving_atom": 105}, {"atoms": "Si2–Si4", "group": "SiH₃", "length_ang": 2.34, "bond_order": 0.95, "charge": 0.35, "angle_from_the_leaving_atom": 124}]}, {"point": "saddle 1", "what": "Between the two ends of its descents, Si2–O6 forms and H15 moves from O6 to O9.", "unstable_mode_per_cm": "434i", "that_mode_mostly_changes": ["O6–H15", "O9–H15"], "free_energy_at_25_C_kJ_per_mol": {"ωB97M-V": 45.9, "PBE0-D3(BJ)": 45.7, "r²SCAN-D4": 36.2, "LC-ωPBE-D3(BJ)": 47.3, "CCSD(T)": 54.0, "ωB97M-V in C-PCM": 57.6}, "energy_without_thermal_terms_by_ωB97M-V_kJ_per_mol": -9.1, "note": "By ωB97M-V, with the thermal terms, it lies under a neighbouring minimum, and so is no barrier from that side.", "centre": "Si2", "centre's_charge": 1.3, "centre's_neighbours": [{"atoms": "Si2–H5", "group": "H, which leaves", "length_ang": 1.48, "bond_order": 0.85, "charge": -0.2}, {"atoms": "Si2–F1", "group": "F", "length_ang": 1.658, "bond_order": 0.57, "charge": -0.59, "hydrogen_bonds_accepted": 1, "angle_from_the_leaving_atom": 115}, {"atoms": "Si2–F3", "group": "F", "length_ang": 1.691, "bond_order": 0.51, "charge": -0.64, "hydrogen_bonds_accepted": 0, "angle_from_the_leaving_atom": 95}, {"atoms": "Si2–Si4", "group": "SiH₃", "length_ang": 2.351, "bond_order": 0.93, "charge": 0.32, "angle_from_the_leaving_atom": 128}, {"atoms": "Si2–O6", "group": "O(O)", "length_ang": 1.975, "bond_order": 0.37, "charge": -0.43, "hydrogen_bonds_accepted": 1, "angle_from_the_leaving_atom": 80}], "other_changing_bonds": [{"atoms": "O6–H15", "length_ang": 1.215, "bond_order": 0.42}, {"atoms": "O9–H15", "length_ang": 1.208, "bond_order": 0.42}]}, {"point": "intermediate 1", "what": "an adduct", "molecules": "Si₂H₅O₂F₂⁻ + Cl⁻ + 2 H₃O⁺ + H₂O", "free_energy_at_25_C_kJ_per_mol": {"ωB97M-V": 54.2, "PBE0-D3(BJ)": 54.4, "r²SCAN-D4": 44.7, "LC-ωPBE-D3(BJ)": 57.2, "CCSD(T)": 61.6}, "energy_without_thermal_terms_by_ωB97M-V_kJ_per_mol": -9.8, "centre": "Si2", "centre's_charge": 1.3, "centre's_neighbours": [{"atoms": "Si2–H5", "group": "H, which leaves", "length_ang": 1.485, "bond_order": 0.84, "charge": -0.21}, {"atoms": "Si2–F1", "group": "F", "length_ang": 1.669, "bond_order": 0.56, "charge": -0.59, "hydrogen_bonds_accepted": 1, "angle_from_the_leaving_atom": 116}, {"atoms": "Si2–F3", "group": "F", "length_ang": 1.709, "bond_order": 0.49, "charge": -0.65, "hydrogen_bonds_accepted": 0, "angle_from_the_leaving_atom": 93}, {"atoms": "Si2–Si4", "group": "SiH₃", "length_ang": 2.355, "bond_order": 0.92, "charge": 0.31, "angle_from_the_leaving_atom": 129}, {"atoms": "Si2–O6", "group": "O(O)", "length_ang": 1.881, "bond_order": 0.44, "charge": -0.49, "hydrogen_bonds_accepted": 1, "angle_from_the_leaving_atom": 81}]}, {"point": "saddle 2", "what": "Between the two ends of its descents, Si2–O7 forms, H5–O6 forms, Si2–H5 breaks, O6–O7 breaks and H20 moves from O10 to O7.", "unstable_mode_per_cm": "599i", "that_mode_mostly_changes": ["H5–O6", "O6–O7"], "free_energy_at_25_C_kJ_per_mol": {"ωB97M-V": 102.5, "PBE0-D3(BJ)": 89.1, "r²SCAN-D4": 56.9, "LC-ωPBE-D3(BJ)": 120.1, "CCSD(T)": 100.8, "ωB97M-V in C-PCM": 109.7}, "energy_without_thermal_terms_by_ωB97M-V_kJ_per_mol": 51.9, "centre": "Si2", "centre's_charge": 1.4, "centre's_neighbours": [{"atoms": "Si2–H5", "group": "H, which leaves", "length_ang": 1.557, "bond_order": 0.61, "charge": -0.12}, {"atoms": "Si2–F1", "group": "F", "length_ang": 1.677, "bond_order": 0.52, "charge": -0.63, "hydrogen_bonds_accepted": 0, "angle_from_the_leaving_atom": 91}, {"atoms": "Si2–F3", "group": "F", "length_ang": 1.644, "bond_order": 0.59, "charge": -0.6, "hydrogen_bonds_accepted": 0, "angle_from_the_leaving_atom": 123}, {"atoms": "Si2–Si4", "group": "SiH₃", "length_ang": 2.342, "bond_order": 0.92, "charge": 0.3, "angle_from_the_leaving_atom": 122}, {"atoms": "Si2–O6", "group": "O(O)", "length_ang": 1.767, "bond_order": 0.55, "charge": -0.5, "hydrogen_bonds_accepted": 1, "angle_from_the_leaving_atom": 62}, {"atoms": "Si2–O7", "group": "OH₂(O)", "length_ang": 2.949, "bond_order": 0.05, "charge": -0.42, "hydrogen_bonds_accepted": 0, "angle_from_the_leaving_atom": 92}], "other_changing_bonds": [{"atoms": "H5–O6", "length_ang": 1.726, "bond_order": 0.21}, {"atoms": "O6–O7", "length_ang": 1.675, "bond_order": 0.69}, {"atoms": "O7–H20", "length_ang": 1.045, "bond_order": 0.61}, {"atoms": "O10–H20", "length_ang": 1.484, "bond_order": 0.22}]}, {"point": "the products' complex", "molecules": "Si₂H₄OF₂ + Cl⁻ + H₃O⁺ + 3 H₂O", "free_energy_at_25_C_kJ_per_mol": {"ωB97M-V": -450.8, "PBE0-D3(BJ)": -447.8, "r²SCAN-D4": -452.3, "LC-ωPBE-D3(BJ)": -452.1, "CCSD(T)": -462.0, "ωB97M-V in C-PCM": -451.5}, "energy_without_thermal_terms_by_ωB97M-V_kJ_per_mol": -505.6, "centre": "Si2", "centre's_charge": 1.63, "centre's_neighbours": [{"atoms": "Si2–H5", "group": "H(O), which leaves", "length_ang": 2.264, "bond_order": 0, "charge": 0.38}, {"atoms": "Si2–F1", "group": "F", "length_ang": 1.615, "bond_order": 0.62, "charge": -0.58, "hydrogen_bonds_accepted": 0}, {"atoms": "Si2–F3", "group": "F", "length_ang": 1.615, "bond_order": 0.63, "charge": -0.58, "hydrogen_bonds_accepted": 0}, {"atoms": "Si2–Si4", "group": "SiH₃", "length_ang": 2.337, "bond_order": 0.93, "charge": 0.33}, {"atoms": "Si2–O6", "group": "OH", "length_ang": 1.626, "bond_order": 0.79, "charge": -0.89, "hydrogen_bonds_accepted": 1}]}], "barrier": {"at_25_C_kJ_per_mol": {"ωB97M-V": 102.5, "PBE0-D3(BJ)": 89.1, "r²SCAN-D4": 56.9, "LC-ωPBE-D3(BJ)": 120.1, "CCSD(T)": 100.8, "ωB97M-V in C-PCM": 109.7}, "range_over_the_methods_kJ_per_mol": 63.2, "that_range_as_percent_of_ωB97M-V's_barrier": 62, "by_ωB97M-V_it_runs": "from the separate reactants to saddle 2", "its_parts_by_ωB97M-V_kJ_per_mol": {"energy_in_a_vacuum": 95.0, "the_continuum": -43.1, "zero_point_energy": -0.2, "thermal_enthalpy": 0.5, "minus_T_times_entropy": 50.2}, "the_same_rise_by_the_structures'_B3LYP-D4_kJ_per_mol": 82.1}, "rates": [{"celsius": 25, "barrier_by_ωB97M-V_kJ_per_mol": 102.5, "log10_of_the_rate_per_second_with_1_mol_per_L_of_etchant_with_its_parts_together": {"ωB97M-V": -5.2, "PBE0-D3(BJ)": -2.8, "r²SCAN-D4": 2.8, "LC-ωPBE-D3(BJ)": -8.2, "CCSD(T)": -4.9, "ωB97M-V in C-PCM": -6.4}}, {"celsius": 80, "barrier_by_ωB97M-V_kJ_per_mol": 112.4, "log10_of_the_rate_per_second_with_1_mol_per_L_of_etchant_with_its_parts_together": {"ωB97M-V": -3.8, "PBE0-D3(BJ)": -1.8, "r²SCAN-D4": 3.0, "LC-ωPBE-D3(BJ)": -6.4, "CCSD(T)": -3.5, "ωB97M-V in C-PCM": -4.8}}], "net_reaction": {"about": "That bond's reaction with the neutral reagent, between separate molecules in the continuum with no explicit water, each at 1 mol/L but for water, which is pure. The path's own products may differ from these, as by taking up water. Against eight measured equilibria, ωB97M-V's net reactions are 28 kJ/mol (109%) too favourable for the four in which HF replaces a borate's OH, and 6 (47%) off on average for the rest.", "smiles": "F[SiH](F)[SiH3] + OO >> O + O[Si](F)(F)[SiH3]", "free_energy_at_25_C_kJ_per_mol": {"ωB97M-V": -455.0, "PBE0-D3(BJ)": -448.0, "r²SCAN-D4": -452.1, "LC-ωPBE-D3(BJ)": -455.2, "CCSD(T)": -466.6, "ωB97M-V in C-PCM": -452.8}, "energy_without_thermal_terms_by_ωB97M-V_kJ_per_mol": -470.7}, "starts_in_the_search": 8645, "series": ["Si–H, with F or SiH₃ on the centre, in which what changes is the number of SiH₃ groups on the centre", "Si(SiH₃)–H, with H or F on the centre, in which what changes is the number of F groups on the centre", "Si(SiH₃)F₂–H with each etchant"], "structures_ang": {"the separate cluster": ["F 0.744 1.172 1.769", "Si -0.167 1.025 0.436", "F 0.447 2.118 -0.592", "Si 0.087 -1.126 -0.465", "H -1.520 1.492 0.795", "H -0.664 -1.192 -1.743", "H 1.530 -1.375 -0.700", "H -0.457 -2.113 0.500"], "the reactants' complex": ["F -0.472 -0.992 3.257", "Si 0.091 -1.203 1.743", "F 0.424 -2.805 1.770", "Si 2.122 -0.071 1.476", "H -1.052 -1.068 0.833", "O -3.153 1.201 -0.055", "O -2.906 0.073 -0.906", "Cl -0.647 1.933 1.548", "O 0.390 2.385 -1.311", "O 0.923 -1.722 -1.094", "O -0.540 0.171 -2.089", "H 2.167 0.708 0.220", "H 3.207 -1.092 1.430", "H 2.374 0.814 2.639", "H -2.283 1.357 0.416", "H -3.020 -0.697 -0.317", "H 0.564 -2.605 -1.277", "H 0.137 2.348 -0.352", "H 1.361 2.389 -1.318", "H 1.822 -1.736 -1.460", "H 0.041 -0.581 -1.718", "H -0.115 1.082 -1.803", "H -1.435 0.113 -1.633"], "saddle 1": ["F 1.135 -0.987 -1.124", "Si 1.995 -0.747 0.273", "F 3.271 -1.725 -0.253", "Si 3.263 1.232 0.346", "H 1.611 -1.632 1.394", "O 0.427 0.232 0.969", "O 0.113 1.409 0.201", "Cl -4.023 0.882 1.022", "O -1.620 -1.029 1.263", "O -2.068 0.915 -1.194", "O -1.553 -1.598 -1.426", "H 4.676 0.904 0.674", "H 2.770 2.210 1.350", "H 3.255 1.886 -0.992", "H -0.613 -0.376 1.125", "H -2.810 0.959 -0.489", "H -0.010 2.090 0.889", "H -2.404 -0.413 1.321", "H -1.727 -1.487 0.394", "H -1.225 1.177 -0.704", "H -1.940 -0.077 -1.410", "H -1.939 -2.200 -2.082", "H -0.584 -1.625 -1.547"], "intermediate 1": ["F 1.145 -1.013 -1.116", "Si 1.956 -0.709 0.311", "F 3.260 -1.694 -0.188", "Si 3.262 1.251 0.307", "H 1.614 -1.607 1.443", "O 0.443 0.202 0.959", "O 0.146 1.392 0.188", "Cl -3.964 0.859 1.103", "O -1.689 -1.107 1.196", "O -2.033 0.968 -1.160", "O -1.534 -1.571 -1.409", "H 4.671 0.933 0.668", "H 2.782 2.293 1.253", "H 3.290 1.850 -1.057", "H -0.805 -0.529 1.147", "H -2.770 1.003 -0.457", "H 0.035 2.074 0.877", "H -2.472 -0.468 1.272", "H -1.757 -1.503 0.278", "H -1.174 1.195 -0.658", "H -1.929 -0.010 -1.411", "H -1.913 -2.215 -2.029", "H -0.562 -1.594 -1.518"], "saddle 2": ["F -1.890 1.472 3.145", "Si -1.339 0.984 1.639", "F -0.171 2.138 1.565", "Si -3.229 1.505 0.357", "H -1.065 -0.453 2.174", "O -0.494 -0.145 0.574", "O -0.059 0.392 -0.952", "Cl 2.071 -3.560 -0.694", "O 1.893 -1.193 1.004", "O -0.084 -1.839 -2.140", "O 2.546 0.868 -0.470", "H -3.753 2.848 0.724", "H -2.945 1.484 -1.101", "H -4.292 0.502 0.638", "H 0.926 -0.914 0.975", "H 0.607 -2.428 -1.741", "H 0.900 0.654 -0.823", "H 2.353 -0.448 0.501", "H 1.979 -2.049 0.427", "H -0.055 -0.516 -1.468", "H 0.149 -1.768 -3.080", "H 2.800 1.700 -0.035", "H 3.154 0.763 -1.221"], "the products' complex": ["F 0.093 0.692 -2.739", "Si -1.237 0.022 -2.114", "F -2.413 0.714 -2.977", "Si -1.215 -2.296 -2.411", "H -1.276 -0.084 0.147", "O -1.410 0.576 -0.595", "O 0.434 0.443 3.330", "Cl -0.867 -1.643 1.379", "O 0.058 2.824 0.147", "O 1.802 1.407 1.379", "O 1.810 -0.755 -0.015", "H 0.044 -2.847 -1.862", "H -2.393 -2.880 -1.729", "H -1.291 -2.558 -3.870", "H -0.586 2.123 -0.105", "H 1.316 1.072 2.220", "H 0.957 -0.004 4.015", "H -0.425 3.425 0.735", "H -0.023 -0.281 2.836", "H 1.133 2.027 0.899", "H 1.894 0.572 0.790", "H 2.562 -1.349 0.134", "H 1.035 -1.201 0.403"]}, "run_times": ["search by a learned potential (OrbMol-v2) plus a model of solvation, 5 runs (15 to 23 atoms): 177 to 1,410 s each on 16 vCPUs (AMD EPYC, Intel Xeon).", "convergence of saddles, with the descents to their ends, by B3LYP-D4 in C-PCM water, in PySCF, 3 runs (23 atoms): 792 to 1,384 s each on 8 vCPUs (AMD EPYC).", "relaxation of the lowest candidates by B3LYP-D4 in C-PCM water, in PySCF, 6 runs (23 atoms): 49 to 613 s each on 8 vCPUs (AMD EPYC, Intel Xeon).", "vibrations by B3LYP-D4 in C-PCM water, in PySCF, 5 runs (23 atoms): 643 to 905 s each on 16 vCPUs (AMD EPYC, Intel Xeon).", "def2-TZVPD single points in PySCF, in four functionals in SMD water, and in ωB97M-V also in C-PCM and a vacuum, 15 runs (3 to 23 atoms): 18 to 1,058 s each on 4 vCPUs (AMD EPYC, Intel Xeon).", "search by a learned potential (OrbMol-v2) plus a model of solvation, 4 runs (3 to 9 atoms): 10 to 184 s each on 4 vCPUs (AMD EPYC).", "relaxation of the lowest candidates by B3LYP-D4 in C-PCM water, in PySCF, 6 runs (3 to 15 atoms): 17 to 277 s each on 4 vCPUs (AMD EPYC, Intel Xeon).", "vibrations by B3LYP-D4 in C-PCM water, in PySCF, 6 runs (3 to 15 atoms): 7 to 371 s each on 4 vCPUs (AMD EPYC, Intel Xeon)."]}